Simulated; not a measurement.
{"formula": "MoAl5", "space_group": "P6_322", "property": "shifts of the vibrations at Γ with pressure", "method": {"name": "harmonic modes at Γ, from force constants by perturbation theory in r²SCAN, in cells with 2% less and more volume, with the shape and atoms relaxed", "program": "The DFT code, with our own scripts for the modes and their slopes", "known_error": "In our only test on a metal, Sb, the slope was nearly twice the measured one, while in 14 insulators without moments, half of 62 measured slopes, all under 10 cm⁻¹ per GPa, were met within 0.4."}, "notes": ["A Grüneisen parameter is −d ln ν/d ln V, and a slope is that times the frequency over the bulk modulus, both at zero pressure and 0 K.", "In our tests, two codes' Grüneisen parameters differed by up to 0.15 for lines above 170 cm⁻¹, and mostly by up to 0.4 for those from 90 to 150, and none under 90 was compared. For a line near 90 cm⁻¹ that pressure softens fast, they were −5.9 and −4.4.", "The k-points can move a metal's low modes far: in our tests a denser mesh raised one by half in one metal, and made a large imaginary one real in another."], "caution": "Some of these results are doubtful; see the notes after them.", "values": {"highest_mode_slope_cm-1_per_GPa": 4.4, "highest_mode_gruneisen_parameter": 1.39, "least_gruneisen_parameter_of_modes_from_50_cm-1": 1.1, "modes": [{"frequency_cm-1": 153, "symmetry": "E2", "allowed_in": "Raman", "gruneisen_parameter": 1.2, "slope_cm-1_per_GPa": 1.4, "kinetic_energy_and_motion": "Mo 63%, Al 37%"}, {"frequency_cm-1": 157, "symmetry": "E2", "allowed_in": "Raman", "gruneisen_parameter": 1.1, "slope_cm-1_per_GPa": 1.3, "kinetic_energy_and_motion": "Al 95%"}, {"frequency_cm-1": 179, "symmetry": "E1", "allowed_in": "Raman and infrared", "gruneisen_parameter": 1.46, "slope_cm-1_per_GPa": 2.0, "kinetic_energy_and_motion": "Al 54%, Mo 46%"}, {"frequency_cm-1": 231, "symmetry": "E1", "allowed_in": "Raman and infrared", "gruneisen_parameter": 1.92, "slope_cm-1_per_GPa": 3.4, "kinetic_energy_and_motion": "Al 96%"}, {"frequency_cm-1": 266, "symmetry": "E1", "allowed_in": "Raman and infrared", "gruneisen_parameter": 1.8, "slope_cm-1_per_GPa": 3.6, "kinetic_energy_and_motion": "Al 96%"}, {"frequency_cm-1": 308, "symmetry": "A1", "allowed_in": "Raman", "gruneisen_parameter": 1.83, "slope_cm-1_per_GPa": 4.2, "kinetic_energy_and_motion": "Al 100%"}, {"frequency_cm-1": 333, "symmetry": "E1", "allowed_in": "Raman and infrared", "gruneisen_parameter": 1.66, "slope_cm-1_per_GPa": 4.2, "kinetic_energy_and_motion": "Al 95%"}, {"frequency_cm-1": 361, "symmetry": "E2", "allowed_in": "Raman", "gruneisen_parameter": 1.6, "slope_cm-1_per_GPa": 4.3, "kinetic_energy_and_motion": "Al 100%"}, {"frequency_cm-1": 365, "symmetry": "E1", "allowed_in": "Raman and infrared", "gruneisen_parameter": 1.58, "slope_cm-1_per_GPa": 4.3, "kinetic_energy_and_motion": "Al 100%"}, {"frequency_cm-1": 420, "symmetry": "A2", "allowed_in": "infrared", "gruneisen_parameter": 1.39, "slope_cm-1_per_GPa": 4.4, "kinetic_energy_and_motion": "Al 100%"}], "other_modes_as_cm-1_and_gruneisen_parameter": [[191, 1.21], [202, 1.54], [213, 1.76], [225, 2.2], [252, 1.75], [258, 1.37], [314, 1.32], [318, 1.23], [331, 1.44], [340, 1.65], [356, 1.58], [367, 1.7]], "bulk_modulus_GPa": 133, "percent_change_of_axes_for_1_percent_of_volume": {"a": 0.35, "c": 0.29}}, "structure": {"cell": {"a": 4.873, "c": 8.83}, "sites": [["Mo", "2c", "1/3", "2/3", 0.25], ["Al", "2b", 0, 0, 0.25], ["Al", "2d", "1/3", "2/3", 0.75], ["Al", "6g", 0.6629, 0, 0]], "relaxed_in": "r²SCAN", "starting_structure": "a measured one from the Crystallography Open Database"}, "ground_state": {"method": "r²SCAN", "program": "dft", "energy_above_hull_meV_per_atom": 0, "magnetic_order": "none"}, "notes_on_the_results": {"notes": ["If it's really a metal, free electrons largely hide the infrared lines.", "A separate calculation of its harmonic spectrum, by frozen waves, found no imaginary mode at its own wavevectors."]}, "run_times": {"this_property": ["r²SCAN relaxation in a fixed cell, 5 runs (12 atoms, 600 k-points): from 8 s to 16 s (both of those: 3 steps) on 16 vCPUs, summing to 54 s.", "r²SCAN DFPT Γ-point phonons with their ground state, 3 runs (12 atoms, 600 k-points): 3.7 to 6.3 min each on 16 vCPUs, summing to 16 min.", "Together these used 4.5 vCPU-hours."]}}